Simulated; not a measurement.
{"formula": "ZnIn2SnO6", "space_group": "R3", "property": "phonon spectrum", "method": {"name": "harmonic phonons by finite displacements in r²SCAN", "program": "The DFT code for the forces and phonopy 4.13 for the interpolation, with our own scripts for the force constants and sums", "known_error": "In our tests of r²SCAN on insulators without moments, the highest optical frequency at Γ, without any longitudinal shift, was typically 1.3% from the measured one (91 crystals) and the entropy at 298 K 1.2% (62), with nine in ten within about 6 and 4%, but one soft polar mode was 30% too low."}, "notes": ["The force constants are from frozen waves at 4 distinct wavevectors, on a superlattice that is at least 10 Å across.", "The LO–TO splitting is from Born charges and ε∞ found by perturbation theory with r²SCAN.", "The optical frequencies at Γ are without the shift of the longitudinal modes.", "The sums over the modes are given whether or not the crystal survives to each temperature, and leave out anharmonicity and thermal expansion.", "An instability between the calculated wavevectors could be missed, as could a weak one to a uniform strain.", "The Debye temperature is that of a Debye spectrum with the same mean frequency, and can lie far from the usual one, which rests on the sound waves.", "The dispersion's lines are in the reciprocal axes of the conventional cell, and run from Γ up to the wave that doubles the primitive cell. A point with * is interpolated, which is least sure for the lowest branches, and can make a real mode imaginary. At ζ = 0 the longitudinal modes have their shift for that direction.", "Wavevectors q are in the reciprocal axes of the conventional cell.", "The values leave out spin–orbit coupling.", "The remaining notes are on the crystal's structure and ground state.", "The gap of an oxide of Zn, Cd, In or tetravalent Sn in r²SCAN is often half the real one."], "structure": {"cell": {"a": 5.398, "c": 14.326}, "sites": [["Zn", "3a", 0, 0, 0], ["In", "3a", 0, 0, 0.2199], ["In", "3a", 0, 0, 0.7235], ["Sn", "3a", 0, 0, 0.5121], ["O", "9b", 0.012, 0.7118, 0.6112], ["O", "9b", 0.0198, 0.3137, 0.1135]], "relaxed_in": "r²SCAN", "starting_structure": "a calculated one from the Alexandria database"}, "values": {"has_imaginary_modes": false, "highest_frequency_cm-1": 653, "optical_frequencies_at_gamma_cm-1": [113, 157, 168, 168, 182, 182, 212, 221, 221, 272, 272, 301, 315, 315, 391, 391, 394, 441, 441, 475, 500, 500, 515, 574, 606, 606, 635], "highest_longitudinal_frequency_at_gamma_cm-1": 651, "frequencies_at_zone_boundary_cm-1": {"q = (0, 0, 3/2)": [83, 83, 109, 113, 113, 126, 164, 200, 200, 211, 229, 229, 290, 290, 325, 325, 368, 396, 406, 406, 423, 423, 514, 536, 536, 568, 581, 581, 600, 653], "q = (1/2, 0, 1/2)": [84, 89, 93, 113, 127, 129, 169, 180, 192, 214, 224, 241, 258, 281, 298, 332, 358, 384, 424, 427, 432, 455, 475, 493, 511, 551, 594, 610, 632, 637], "q = (0, 1/2, 1)": [88, 103, 107, 118, 126, 135, 156, 162, 178, 192, 232, 249, 279, 297, 316, 334, 349, 355, 401, 431, 461, 466, 489, 505, 535, 550, 574, 593, 624, 642]}, "dispersion_cm-1": {"(ζ, 0, 0)": {"ζ = 0": [0, 0, 0, 113, 157, 168, 169, 181, 182, 212, 221, 225, 272, 275, 301, 315, 344, 391, 394, 397, 441, 475, 495, 500, 515, 574, 582, 606, 635, 643], "ζ = 3/4*": [73, 85, 107, 117, 129, 143, 158, 167, 186, 215, 233, 241, 278, 289, 312, 329, 355, 375, 414, 421, 438, 463, 492, 504, 521, 558, 583, 597, 619, 646], "ζ = 3/2": [88, 103, 107, 118, 126, 135, 156, 162, 178, 192, 232, 249, 279, 297, 316, 334, 349, 355, 401, 431, 461, 466, 489, 505, 535, 550, 574, 593, 624, 642]}, "(ζ, ζ, 0)": {"ζ = 0": [0, 0, 0, 113, 157, 168, 169, 181, 182, 212, 221, 225, 272, 275, 301, 315, 344, 391, 394, 397, 441, 475, 495, 500, 515, 574, 582, 606, 635, 643], "ζ = 1/3*": [86, 96, 104, 116, 121, 133, 141, 169, 192, 219, 227, 243, 272, 284, 304, 335, 348, 378, 416, 423, 450, 458, 483, 495, 520, 550, 592, 600, 627, 641], "ζ = 1/2": [88, 103, 107, 118, 126, 135, 156, 162, 178, 192, 232, 249, 279, 297, 316, 334, 349, 355, 401, 431, 461, 466, 489, 505, 535, 550, 574, 593, 624, 642]}, "(0, 0, ζ)": {"ζ = 0": [0, 0, 0, 121, 159, 168, 168, 181, 181, 221, 221, 247, 272, 272, 315, 315, 376, 391, 391, 399, 441, 441, 500, 500, 503, 573, 599, 606, 606, 651], "ζ = 3/4*": [51, 52, 94, 118, 135, 144, 151, 190, 200, 223, 227, 232, 275, 287, 315, 325, 371, 392, 398, 401, 435, 438, 509, 510, 515, 570, 596, 598, 600, 652], "ζ = 3/2": [83, 83, 109, 113, 113, 126, 164, 200, 200, 211, 229, 229, 290, 290, 325, 325, 368, 396, 406, 406, 423, 423, 514, 536, 536, 568, 581, 581, 600, 653]}}, "density_of_states": {"bin_width_cm-1": 40, "percent_of_modes": [0, 2, 10, 10, 8, 7, 6, 7, 7, 4, 7, 7, 8, 4, 6, 5, 3]}, "mean_frequency_cm-1": 334, "mean_frequency_by_element_cm-1": {"Zn": 162, "In": 174, "Sn": 211, "O": 436}, "debye_temperature_of_the_mean_frequency_K": 641, "widest_gap_cm-1": 13, "branch_groups": [{"branches": 12, "range_cm-1": [0, 249], "kinetic_energy_percent": {"In": 45, "Zn": 23, "Sn": 19, "O": 13}}, {"branches": 13, "range_cm-1": [258, 536], "kinetic_energy_percent": {"O": 90}}, {"branches": 5, "range_cm-1": [549, 653], "kinetic_energy_percent": {"O": 96}}], "zero_point_energy_meV_per_atom": 62.1, "vibrational_free_energy_meV_per_atom": {"50 K": 62, "100 K": 60, "200 K": 51, "298 K": 33, "600 K": -56, "1000 K": -232}, "vibrational_entropy_J_per_K_mol_atoms": {"50 K": 1.3, "100 K": 5.1, "200 K": 13.3, "298 K": 20.4, "600 K": 35.7, "1000 K": 47.9}, "isochoric_heat_capacity_J_per_K_mol_atoms": {"50 K": 3.1, "100 K": 8.2, "200 K": 15.7, "298 K": 19.6, "600 K": 23.4, "1000 K": 24.3}, "isochoric_specific_heat_at_298_K_J_per_g_K": 0.385, "mean_on_site_force_constant_N_per_m": {"Zn": 122, "In": 266, "Sn": 418, "O": 197}, "rms_displacement_along_one_axis_at_298_K_Å": {"Zn": 0.084, "In": 0.067, "Sn": 0.062, "O": 0.077}, "rms_displacement_along_one_axis_at_0_K_Å": {"Zn": 0.043, "In": 0.033, "Sn": 0.03, "O": 0.054}, "rms_displacement_by_axis_at_298_K_Å": {"Zn": {"c": 0.097, "perpendicular to c": 0.077}, "In": {"c": 0.072, "perpendicular to c": 0.064}, "Sn": {"c": 0.066, "perpendicular to c": 0.06}, "O": {"c": 0.082, "perpendicular to c": 0.074}}}, "ground_state": {"method": "r²SCAN", "program": "dft", "energy_above_hull_meV_per_atom": 40, "magnetic_order": "none"}, "notes_on_the_results": {"notes": ["The zone's boundary is listed only where a wave doubles the cell. The softest mode there has 39% of its kinetic energy on In, 36% on Sn and 17% on O, and moves the atoms mostly perpendicular to c."]}, "run_times": {"this_property": ["r²SCAN single point, 21 runs (10 atoms, 6×6×6 k-mesh): 16 to 27 s each on 4 vCPUs (AMD EPYC), summing to 8.1 min.", "r²SCAN single point, 72 runs (20 atoms, 108 k-points): 11 to 29 s each on 16 vCPUs, summing to 18 min.", "r²SCAN DFPT permittivity and Born charges with their ground state (10 atoms, 5×5×5 k-mesh, further k-points of its own for the field's response): 22 s on 16 vCPUs (AMD EPYC).", "phonopy, phonon spectrum and thermal properties from given force constants (10 atoms): 5 s on 4 vCPUs (AMD EPYC).", "phonopy, phonon density of states from given force constants (10 atoms): 3 s on 4 vCPUs (AMD EPYC).", "phonopy, phonon dispersion from given force constants (10 atoms): 2 s on 4 vCPUs (AMD EPYC).", "Together these used 5.4 vCPU-hours."]}}